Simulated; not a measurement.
{"material": "amorphous SiO₂/largely crystalline HfO₂ with an oxide layer of 50% Ba and 50% Sc", "family": "dipole layers between amorphous silica and largely crystalline hafnia", "design": {"dopant": "Sc", "codopant": "Ba", "share": 50}, "added_cations_1e14_per_cm2": {"Ba": 3.63, "Sc": 3.63}, "method": "Learned potentials made this structure. NEP89 quenched the two films, and PET-MAD relaxed them, and then, with every mass set to 25 u, melted the middle of the stack at 5000 K, held it at 3200 K for 4.5 ps, cooled it to 1400 K in 9 ps and then to 100 K, and relaxed it. r²SCAN at 500 eV (PAW, Γ point, dipole correction) then relaxed it for up to 12 steps, towards 0.12 eV/Å. Atoms tagged 0 stayed where the potentials put them, and those tagged 2 moved as one body. The undoped stacks' and crystalline oxides' values were calculated beforehand in the DFT code, with the same PAW files. A threshold shift is the vacuum step of a blank, which is the same stack with a layer of HfO₂, less this stack's.", "check_against_measurements": "This method missed its check: for six elements, differences between mean shifts were 0.32 V off, where 0.25 was allowed and predicting no change gives 0.44. That supports a large change's direction, and not its size. The other quantities are unchecked. No measured shift was compared for Ba. Measured with Sc alone, in other stacks: −0.05 V for a whole film of its oxide, with fixed charge taken out (Adachi et al., ECS Transactions 11(4), 157, 2007).", "limits": "There is no silicon channel, gate metal or fixed charge, and the layer was put at the interface by hand. The potentials have no explicit long-range electrostatics. PET-MAD's energies favour large dipoles more than r²SCAN's do, so it probably exaggerates differences between layers. The slab's free faces can set its gap. The melt's height is fixed by an assumed volume for each oxide, which the added thickness mostly repeats.", "note": "This is one small glass. Its step scatters from glass to glass by 0.6 to 1.2 V, depending on the layer, so only the mean of many is a prediction. A state's shares are as the DFT code divides it among the atoms, and another division would give other shares.", "zero_of_the_shifts": "The blank only adds HfO₂ to HfO₂, which should shift nothing, yet its vacuum step lies 0.26 ± 0.05 V from that of the stack with no layer, for an unknown cause. So the zero of these shifts is unsure by about that much, and those from the blank were mostly more negative than the measured ones.", "threshold_shift_of_all_cells_V": {"mean": -0.88, "standard_error": 0.081, "cells": 128, "mean_from_the_stack_with_no_layer": -0.615}, "r2SCAN": {"vacuum_step_hafnia_less_silica_eV": -0.604, "slab_gap_eV": 3.899, "highest_filled_state_shares": {"O": 0.94, "Si": 0.02, "Hf": 0.0, "Sc": 0.02, "Ba": 0.02}, "lowest_empty_state_shares": {"O": 0.38, "Si": 0.01, "Hf": 0.17, "Sc": 0.4, "Ba": 0.05}, "threshold_shift_V": -0.814, "largest_force_left_eV_per_angstrom": 0.045, "dopants": {"Ba": {"effective_coordination_number": 5.64, "oxygen_bond_angstrom": 2.693, "share_of_its_oxygens_on_Si": 0.67, "share_of_its_oxygens_on_Hf": 0.38}, "Sc": {"effective_coordination_number": 4.45, "oxygen_bond_angstrom": 2.043, "share_of_its_oxygens_on_Si": 0.56, "share_of_its_oxygens_on_Hf": 0.5}}, "Si_O_Si_bridges": 41, "oxygens_on_one_Si": 14, "O_O_bonds": 0}, "structure_from_the_learned_potentials": {"cell_angstrom": [10.5, 10.5, 29.0], "elements": "O O O O O O Si O O O O O Si Si O O Si O O Si O O Si Si O O O Si O Si Si O O O O O Si O O O Si O O Si Si Si O Si Si Si Si Si O O Si Si O O O O O Si O O Si O O O O O O O Hf O Hf Hf O Hf Hf Hf O Hf O O O O O O O Hf Hf O Hf Hf O O O O Hf O O O Hf O O O O Hf O O O O O Hf O O O Hf Hf Hf O Hf O O O Hf Hf O O O O O O O O O O Hf Hf O O O Hf O O Sc O Ba Sc O Ba O Sc O O Sc O O O Ba Ba O", "tags": "110111010000111101000011111101010110011010100010111110011111100110000001211121212222122121212111212211212112111221112111122221221122122221211122111111111111111111", "positions_angstrom": [[8.877, 3.904, 11.243], [1.94, 0.159, 12.271], [5.738, 10.232, 6.218], [8.404, 6.124, 16.512], [2.745, 4.553, 13.759], [4.094, 0.706, 10.84], [6.43, 6.566, 7.446], [2.331, 5.399, 11.287], [1.25, 0.537, 7.331], [0.655, 1.933, 5.21], [3.642, 8.702, 6.656], [6.142, 5.999, 8.968], [6.956, 2.503, 13.371], [5.365, 7.226, 9.799], [10.069, 1.311, 8.993], [5.635, 6.95, 11.417], [0.728, 7.141, 7.847], [2.253, 1.839, 9.354], [9.621, 7.134, 5.3], [8.644, 1.46, 8.185], [10.139, 5.967, 7.604], [3.02, 0.403, 5.538], [2.201, 4.092, 12.345], [8.959, 10.115, 11.939], [5.302, 9.036, 12.913], [8.749, 1.118, 11.394], [10.312, 6.041, 11.446], [4.131, 7.81, 16.649], [0.461, 9.756, 5.105], [6.17, 8.621, 11.649], [0.999, 1.764, 8.368], [5.993, 3.417, 14.296], [2.16, 6.698, 7.195], [1.032, 7.141, 9.436], [6.686, 2.664, 11.744], [4.944, 6.432, 6.732], [1.363, 0.512, 5.714], [7.823, 2.392, 9.27], [7.734, 9.069, 11.757], [7.773, 0.113, 7.959], [3.222, 0.51, 9.48], [8.379, 9.39, 5.788], [8.524, 2.794, 13.76], [7.14, 9.61, 6.846], [4.124, 10.233, 6.595], [3.674, 7.267, 7.367], [2.886, 2.684, 11.947], [10.28, 2.947, 6.195], [1.226, 6.593, 10.936], [8.874, 9.62, 15.028], [1.415, 9.492, 11.236], [8.052, 2.536, 10.886], [0.613, 3.709, 12.42], [0.056, 8.493, 7.252], [9.87, 8.713, 5.799], [3.326, 1.139, 12.232], [10.299, 9.548, 11.189], [1.792, 7.947, 11.73], [6.804, 0.923, 13.753], [1.246, 5.912, 16.324], [9.359, 10.168, 13.532], [9.252, 5.818, 6.248], [8.962, 2.128, 6.733], [5.828, 8.807, 10.036], [9.81, 4.723, 12.308], [9.746, 4.379, 5.604], [3.961, 7.389, 8.962], [6.796, 8.162, 7.509], [7.65, 5.815, 6.654], [4.055, 0.388, 8.089], [0.745, 3.134, 7.511], [2.185, 9.775, 9.821], [5.171, 6.661, 22.365], [8.672, 1.657, 20.205], [5.01, 0.433, 18.102], [8.649, 5.674, 18.588], [5.17, 2.777, 23.838], [7.052, 8.392, 19.768], [3.42, 4.073, 23.468], [1.663, 0.55, 18.515], [1.671, 2.778, 23.84], [6.922, 9.324, 23.466], [10.421, 0.294, 22.08], [6.92, 2.823, 21.884], [5.224, 9.025, 16.682], [5.173, 8.029, 23.836], [5.17, 10.47, 23.89], [5.132, 1.649, 20.114], [3.419, 2.822, 21.883], [1.495, 5.623, 18.306], [3.421, 9.324, 23.466], [8.806, 9.523, 20.007], [6.918, 4.073, 23.468], [10.334, 3.07, 19.756], [5.307, 9.426, 19.614], [8.584, 4.173, 19.994], [3.421, 0.295, 22.076], [7.597, 9.176, 17.882], [8.669, 6.66, 22.366], [10.424, 8.074, 21.879], [0.166, 9.572, 18.081], [10.378, 1.681, 18.261], [10.421, 9.321, 23.467], [1.581, 0.472, 16.298], [3.422, 5.546, 22.079], [1.78, 6.958, 20.08], [1.682, 1.724, 20.215], [1.67, 6.659, 22.364], [2.959, 8.177, 15.606], [6.778, 4.327, 18.194], [3.219, 9.742, 18.139], [8.671, 8.028, 23.837], [8.67, 10.47, 23.895], [6.879, 2.895, 19.775], [3.438, 4.573, 18.139], [3.388, 1.805, 18.183], [10.422, 2.821, 21.886], [8.794, 0.288, 18.37], [0.024, 8.338, 19.8], [3.381, 3.112, 19.765], [6.82, 6.855, 18.452], [5.172, 1.41, 22.365], [3.422, 8.073, 21.881], [1.67, 5.219, 23.891], [5.17, 5.219, 23.892], [5.148, 5.594, 18.672], [1.67, 1.41, 22.367], [8.672, 2.779, 23.84], [1.69, 9.546, 20.086], [1.601, 4.193, 19.851], [8.667, 5.219, 23.894], [6.919, 5.546, 22.078], [3.54, 7.194, 18.081], [6.924, 8.074, 21.88], [1.67, 8.028, 23.835], [6.923, 0.298, 22.078], [1.672, 10.469, 23.893], [3.422, 8.424, 19.792], [10.42, 4.073, 23.47], [5.305, 1.085, 16.258], [5.024, 6.911, 20.247], [8.662, 6.948, 20.242], [8.673, 1.411, 22.369], [10.418, 5.546, 22.08], [5.135, 6.562, 16.224], [1.265, 9.116, 16.311], [9.002, 0.345, 16.093], [3.94, 6.755, 13.522], [5.496, 10.374, 14.605], [3.966, 0.988, 13.678], [0.272, 1.757, 14.266], [10.062, 8.466, 15.327], [10.051, 6.33, 15.419], [10.266, 4.42, 18.129], [5.132, 4.18, 20.09], [6.976, 7.719, 16.552], [7.021, 1.412, 18.293], [7.436, 8.898, 14.974], [9.545, 5.346, 13.771], [7.694, 2.988, 16.176], [3.822, 3.072, 15.619], [10.351, 6.94, 18.362]]}, "structure_after_r2SCAN": {"cell_angstrom": [10.5, 10.5, 29.0], "elements": "O O O O O O Si O O O O O Si Si O O Si O O Si O O Si Si O O O Si O Si Si O O O O O Si O O O Si O O Si Si Si O Si Si Si Si Si O O Si Si O O O O O Si O O Si O O O O O O O Hf O Hf Hf O Hf Hf Hf O Hf O O O O O O O Hf Hf O Hf Hf O O O O Hf O O O Hf O O O O Hf O O O O O Hf O O O Hf Hf Hf O Hf O O O Hf Hf O O O O O O O O O O Hf Hf O O O Hf O O Sc O Ba Sc O Ba O Sc O O Sc O O O Ba Ba O", "tags": "110111010000111101000011111101010110011010100010111110011111100110000001211121212222122121212111212211212112111221112111122221221122122221211122111111111111111111", "positions_angstrom": [[8.758, 3.976, 11.118], [1.821, 0.216, 12.196], [5.738, 10.232, 6.218], [8.191, 6.185, 16.353], [2.568, 4.584, 13.705], [4.042, 0.724, 10.843], [6.43, 6.566, 7.446], [2.23, 5.434, 11.235], [1.25, 0.537, 7.331], [0.655, 1.933, 5.21], [3.642, 8.702, 6.656], [6.142, 5.999, 8.968], [6.798, 2.574, 13.234], [5.37, 7.234, 9.785], [10.066, 1.32, 8.992], [5.655, 6.975, 11.394], [0.728, 7.141, 7.847], [2.258, 1.848, 9.333], [9.621, 7.134, 5.3], [8.644, 1.46, 8.185], [10.139, 5.967, 7.604], [3.02, 0.403, 5.538], [2.059, 4.126, 12.281], [8.878, 10.177, 11.858], [5.188, 9.07, 12.83], [8.636, 1.166, 11.296], [10.208, 6.096, 11.372], [3.937, 7.856, 16.462], [0.461, 9.756, 5.105], [6.115, 8.66, 11.611], [0.999, 1.764, 8.368], [5.837, 3.503, 14.143], [2.16, 6.698, 7.195], [1.01, 7.198, 9.423], [6.556, 2.727, 11.604], [4.944, 6.432, 6.732], [1.363, 0.512, 5.714], [7.784, 2.432, 9.181], [7.673, 9.103, 11.719], [7.773, 0.113, 7.959], [3.206, 0.508, 9.469], [8.379, 9.39, 5.788], [8.368, 2.875, 13.6], [7.14, 9.61, 6.846], [4.124, 10.233, 6.595], [3.674, 7.267, 7.367], [2.758, 2.723, 11.887], [10.28, 2.947, 6.195], [1.139, 6.64, 10.92], [8.731, 9.692, 14.916], [1.324, 9.526, 11.181], [7.95, 2.592, 10.799], [0.472, 3.757, 12.317], [0.056, 8.493, 7.252], [9.87, 8.713, 5.799], [3.204, 1.181, 12.184], [10.21, 9.597, 11.101], [1.681, 7.993, 11.724], [6.648, 1.003, 13.626], [1.051, 5.941, 16.17], [9.263, 10.266, 13.448], [9.252, 5.818, 6.248], [8.962, 2.128, 6.733], [5.786, 8.829, 9.993], [9.668, 4.776, 12.211], [9.746, 4.379, 5.604], [3.961, 7.389, 8.962], [6.796, 8.162, 7.509], [7.65, 5.815, 6.654], [4.055, 0.388, 8.089], [0.745, 3.134, 7.511], [2.15, 9.782, 9.788], [4.943, 6.724, 22.186], [8.457, 1.723, 20.031], [4.795, 0.484, 17.953], [8.422, 5.734, 18.419], [4.942, 2.84, 23.659], [6.839, 8.45, 19.599], [3.192, 4.136, 23.289], [1.442, 0.607, 18.364], [1.443, 2.841, 23.662], [6.694, 9.387, 23.287], [10.193, 0.358, 21.901], [6.692, 2.887, 21.705], [5.028, 9.07, 16.521], [4.945, 8.092, 23.657], [4.942, 10.533, 23.711], [4.907, 1.704, 19.936], [3.191, 2.886, 21.704], [1.268, 5.668, 18.144], [3.193, 9.387, 23.287], [8.588, 9.587, 19.846], [6.69, 4.136, 23.289], [10.106, 3.125, 19.584], [5.079, 9.471, 19.43], [8.354, 4.237, 19.822], [3.193, 0.359, 21.897], [7.383, 9.232, 17.719], [8.441, 6.723, 22.187], [10.196, 8.137, 21.7], [-0.041, 9.627, 17.918], [10.166, 1.737, 18.093], [10.193, 9.384, 23.288], [1.385, 0.547, 16.138], [3.194, 5.609, 21.9], [1.56, 7.019, 19.884], [1.458, 1.79, 20.046], [1.442, 6.723, 22.185], [2.786, 8.212, 15.398], [6.546, 4.379, 18.016], [2.968, 9.763, 17.932], [8.443, 8.092, 23.658], [8.442, 10.533, 23.716], [6.656, 2.955, 19.601], [3.216, 4.618, 17.978], [3.171, 1.841, 18.024], [10.194, 2.884, 21.707], [8.576, 0.348, 18.21], [-0.198, 8.399, 19.621], [3.157, 3.168, 19.595], [6.591, 6.915, 18.285], [4.944, 1.473, 22.186], [3.194, 8.136, 21.702], [1.442, 5.282, 23.712], [4.942, 5.283, 23.714], [4.926, 5.645, 18.511], [1.443, 1.473, 22.189], [8.444, 2.842, 23.662], [1.475, 9.608, 19.928], [1.368, 4.25, 19.676], [8.439, 5.282, 23.715], [6.691, 5.609, 21.899], [3.351, 7.241, 17.89], [6.696, 8.137, 21.701], [1.442, 8.091, 23.656], [6.695, 0.361, 21.899], [1.444, 10.532, 23.714], [3.198, 8.471, 19.611], [10.192, 4.137, 23.291], [5.147, 1.143, 16.132], [4.787, 6.964, 20.072], [8.44, 7.014, 20.06], [8.445, 1.474, 22.19], [10.19, 5.609, 21.901], [4.947, 6.617, 16.024], [1.145, 9.18, 16.184], [8.799, 0.424, 15.973], [3.914, 6.705, 13.424], [5.367, 10.421, 14.5], [3.818, 1.03, 13.634], [0.122, 1.87, 14.22], [9.91, 8.545, 15.233], [9.867, 6.417, 15.302], [10.028, 4.46, 17.942], [4.91, 4.236, 19.926], [6.777, 7.772, 16.392], [6.809, 1.467, 18.141], [7.295, 8.969, 14.835], [9.38, 5.403, 13.664], [7.55, 3.082, 16.028], [3.668, 3.109, 15.518], [10.125, 6.99, 18.183]]}, "run_times": ["melt and quench of 2 cells with the learned potential PET-MAD, 64 runs (162 atoms): 1,989 to 7,762 s each on 4 vCPUs (AMD EPYC, Intel Xeon).", "r²SCAN relaxation, 128 runs (162 atoms): 109 to 644 s each on 16 vCPUs (AMD EPYC, Intel Xeon).", "HSE06 single point, 4 runs (162 atoms): 524 to 730 s each on 16 vCPUs (AMD EPYC)."]}